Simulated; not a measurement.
{"formula": "Sc6AgTe2", "space_group": "P-62m", "property": "magnetic ground state among collinear orders", "method": {"name": "r²SCAN", "program": "dft", "known_error": "On metals with no moment on V to Ni or in an f shell in our tests, it told rightly whether a magnet has a net moment or is an antiferromagnet in 4 of 7, gave moments to 7 of 18 that have no magnetic order, and made weak magnets' moments several times too large. Its competing phases and elements may have used any of our builds. Put on one zero, their energies agreed within 0.13 meV per atom in nine of ten, but about one magnetic run in fifty ended in another state."}, "notes": ["The moments are spins alone, and a site's is that within a sphere whose radius is about 0.4 of its atom's shortest bond.", "A label such as Sc1 counts that element's sites, in the structure's order.", "The values with spin–orbit coupling rest on a further run, with no atom moved and the spins started along c. All the others leave it out."], "caution": "Some of these results are doubtful; see the notes after them.", "values": {"magnetic_order": "ferromagnetic", "kind_of_order_is_decided_in_this_method": false, "net_moment_μB_per_formula_unit": 0.51, "magnetisation_T": 0.029, "site_moments_μB": {"Sc1": 0.04, "Sc2": 0.05}, "spin_polarisation_at_fermi_level_percent": -5, "with_spin_orbit": {"net_spin_moment_μB_per_formula_unit": 0.11}, "without_it_on_the_same_k_points": {"net_spin_moment_μB_per_formula_unit": 0.12}, "list_of_orders": [{"order": "parallel spins", "energy_meV_per_magnetic_atom": 0}, {"order": "no moments", "energy_meV_per_magnetic_atom": 0.4}]}, "structure": {"cell": {"a": 7.854, "c": 3.817}, "sites": [["Sc", "3f", 0.3972, 0, 0], ["Sc", "3g", 0.7454, 0, 0.5], ["Ag", "1a", 0, 0, 0], ["Te", "2d", "1/3", "2/3", 0.5]], "relaxed_in": "r²SCAN", "starting_structure": "a calculated one from the Open Quantum Materials Database"}, "ground_state": {"method": "r²SCAN", "program": "dft", "energy_above_hull_meV_per_atom": 20}, "notes_on_the_results": {"notes": ["By their coarse meshes of k-points, the list's energies can be several meV off.", "The polarisation is averaged over about 0.1 eV, and is negative since it favours the minority spin.", "Another structure of this formula, a measured one (COD 4331402) in space group Pnma, lies 14 meV per atom below the crystal.", "The magnetic order is undecided, since the lowest states are too close to rank with confidence. One of them has no moments, and the values are for another. The pairs that Te bridges at over 140° are Sc–Te–Sc at 5.71 Å (142°). DFT often gives a metal weak moments that the real one lacks, so this one's may not be real.", "No state is clearly lower than this one, of those found from seven collinear starts. The list's distances and energies, per Sc, are from rougher runs with fewer k-points, on the structure relaxed from parallel spins. With the full k-points, and relaxed only where that promised a gain, the best other state lies 0.2 meV per Sc higher. One rougher run, whose opposed spins are slight within the atomic spheres, ended 0.4 meV per Sc above parallel spins, and isn't counted among the other states.", "Its states at the Fermi level have no value with spin–orbit coupling, since the ground state and the further runs with it and without it don't all have the same net moment, which may or may not be the coupling's doing."]}}